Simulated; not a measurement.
{"property": "XPS core-level shifts at a defect", "host": "bixbyite In₂O₃", "formula": "In2O3", "space_group": "Ia-3", "defect": "Al on a site of In next to W on a site of In", "symbol": "Al_In–W_In(+3)", "charge": 3, "series": ["Core-level shifts of Al in bixbyite In₂O₃", "Core-level shifts of W in bixbyite In₂O₃", "Core-level shifts of the host's atoms around a guest on a site of In next to W on a site of In in bixbyite In₂O₃"], "method": "Every value is calculated by DFT, and not measured, in the plane-wave PAW program VASP 6.6.1. The cell has 160 sites, on a lattice from r²SCAN in our DFT code, with one mean-value k-point, a cutoff of 410 eV and the PAW files Al_GW, In_d, O and W_sv. The start is the lowest state of this charge in an earlier search of many sites, shapes and spins, in r²SCAN and HSE06. Its relaxation is in the meta-GGA r²SCAN, as a closed shell. That state's bonds, charges and core levels are used to choose at most three atoms, within 5.5 Å of the defect. On that structure, r²SCAN, the screened hybrid HSE06 and the GGA PBEsol give each one's binding energy as the difference of two total energies (ΔSCF), without and with a whole core hole. Its electron leaves the cell, the valence electrons relax, and the atoms and the other core electrons are held. The hole has no spin, and there is no spin–orbit coupling. Such an energy holds a constant of the PAW file, so only its shift is given, from a reference in the same supercell. Our own code aligns each cell with the perfect one by its far atoms' core levels, and takes out the potential of a charged defect's images, as Kumagai and Oba's point charges (Phys. Rev. B 89, 195205) in the crystal's calculated static permittivity. Bader charges are from critic2, with the smooth valence density summed in the whole density's basins, so they can differ from all-electron ones. The warm-ups start from neutral atoms' density, which in a charged cell draws a harmless warning from VASP's mixer (BRMIX).", "definitions": "A positive shift is to a higher binding energy. It's that between two peaks of one sample, with one Fermi level, in the limit of few defects. A defect that moves the Fermi level also moves all the peaks together, which isn't counted. A charged defect's own potential is counted, with no screening by free carriers or by a nearby defect of the other sign. The initial-state part is from the Kohn–Sham core level in the ground state, and the screening part is the rest, which is negative where the electrons screen the hole better than at the reference. The final state is the one that an SCF with a closed shell reached, and there are no satellites, widths or intensities. Few atoms lie beside a dilute defect, so a shift doesn't show that its peak could be seen. A small v is a vacancy.", "lab_check": "This method missed its lab check, whose mark was a mean miss of 25%. On 36 shifts of a host's atom with one or two known bonds changed, r²SCAN's mean miss was 0.63 eV, or 56% of the measured shifts' mean size (59% in HSE06 and 52% in PBEsol). Of the 34 that were measured at 0.3 eV or more, it gave 33 the right sign and 1 almost no shift, but it gave the smaller shift of Si–H in silicon the wrong sign. All are lines of O, C, Si, Ge or As, so no metal's line was checked, and none was measured at a lone defect in a bulk crystal. They are of the same bond at a surface, at an interface or in a film, where its strain, screening and charge differ. Our shift was too large in 13 of the 14 where our defect was charged (mostly O–H), and too small in 15 of the 22 where it was neutral. On 6 shifts between two forms of a guest, mostly in heavily doped or implanted samples, r²SCAN's mean miss was 2.55 eV (89%), with every sign right. Most of that miss is from two shifts in SiO₂ between forms of opposite charge, which it made about 2.5 times too large.", "known_error": "In our tests in r²SCAN, a cell about twice as large moved 35 shifts at 16 charged defects by a mean 0.02 eV (1.5% of their mean size) and at most 0.08, and 12 shifts at 6 neutral ones by a mean 0.04 eV (6%) and at most 0.15, at a deep defect in silicon. A cutoff of 600 eV with harder PAW files for the light elements moved 20 shifts by a mean 0.01 eV (0.7%). Like atoms' core levels in the perfect cells differ by up to 0.04 eV, and mostly by under 0.01, so a shift of under 0.1 eV means little. Searching 61 defects again, with three times the random moves, found a lower state at 7 of their 183 stable charges (4%).", "notes": ["In our tests on a few gas molecules, the frozen core of this PAW file for Al put two Al 2p shifts a mean 0.15 eV (12%) off all-electron ΔSCF's in PySCF."], "lines": [{"line": "Al 2p", "atom": "Al1", "which": "the defect's own Al", "neighbours_in_r²SCAN": "5 O at 1.82 to 2.00 Å", "Bader_charge_in_r²SCAN_e": 2.5, "against": "the line of Al_In(0) in the same crystal", "shift_eV": {"r²SCAN": 0.97, "HSE06": 1.0, "PBEsol": 0.95}, "agreement_between_methods": "The three methods agree on the sign. They span 0.05 eV, or 5% of their mean size.", "parts_in_r²SCAN_eV": {"initial_state": 0.95, "screening": 0.02}, "alignment_and_images_included_in_r²SCAN_eV": 0.81, "reference_sites_in_r²SCAN": [{"neighbours": "6 O at 1.98 to 1.99 Å", "Bader_charge_e": 2.52}]}, {"line": "W 4f", "atom": "W2", "which": "the defect's own W", "neighbours_in_r²SCAN": "6 O at 1.85 to 2.11 Å", "Bader_charge_in_r²SCAN_e": 3.01, "against": "the line of W_In(+3) in the same crystal", "shift_eV": {"r²SCAN": -0.13, "HSE06": -0.14, "PBEsol": -0.12}, "agreement_between_methods": "The three methods agree on the sign. They span 0.02 eV, or 15% of their mean size.", "parts_in_r²SCAN_eV": {"initial_state": -0.14, "screening": 0.01}, "alignment_and_images_included_in_r²SCAN_eV": -0.1, "reference_sites_in_r²SCAN": [{"neighbours": "6 O at 1.88 to 2.11 Å", "Bader_charge_e": 3.01}]}, {"line": "O 1s", "atom": "O11", "which": "the O whose bonds the defect changes most, or one of several such, which is on or near a site of its own, 2.0 Å from the nearest part of the defect", "neighbours_in_r²SCAN": "1 Al at 2.00 Å, 1 W at 2.09 Å, 2 In at 2.33 to 2.40 Å and 1 O at 2.55 Å", "Bader_charge_in_r²SCAN_e": -1.35, "against": "the line of O in the perfect crystal", "shift_eV": {"r²SCAN": 1.36, "HSE06": 1.4, "PBEsol": 1.26}, "agreement_between_methods": "The three methods agree on the sign. They span 0.14 eV, or 10% of their mean size.", "parts_in_r²SCAN_eV": {"initial_state": 1.33, "screening": 0.03}, "alignment_and_images_included_in_r²SCAN_eV": 0.75, "reference_sites_in_r²SCAN": [{"neighbours": "4 In at 2.13 to 2.23 Å", "Bader_charge_e": -1.29}]}], "structure_in_r²SCAN": {"shape": "One Al lies on a 6-fold site of In, with 5 O at 1.82 to 2.00 Å. One W lies on a 6-fold site of In, with 6 O at 1.85 to 2.11 Å. Those two atoms are 3.50 Å apart. The site of In that holds Al is of kind 2 of 2, which has 6 O at 2.13 to 2.23 Å in the perfect crystal. The site of In that holds W is of kind 2 of 2, which has 6 O at 2.13 to 2.23 Å in the perfect crystal.", "largest_force_eV_per_Å": 0.03, "triplet_above_the_closed_shell_at_this_structure_and_k_point_eV": 2.29, "nearest_and_most_shifted_atoms": {"columns": "atom, x, y and z (Å from the defect's middle), Bader charge (e), and initial-state shift (eV; Al 2p, In 3d, O 1s and W 4f) from its own site in the perfect crystal, or for one of the defect's own atoms from its reference", "rows": ["Al1 -0.120 -1.167 1.301 +2.50 +0.95", "W2 0.120 1.167 -1.301 +3.01 -0.14", "O3 1.285 -1.909 2.183 -1.43 +0.67", "O4 -1.352 0.700 -0.281 -1.15 +1.91", "O5 1.124 2.531 -0.463 -1.19 +2.02", "O6 -0.764 2.581 -2.203 -1.19 +1.84", "O7 -0.831 0.202 2.414 -1.40 +0.90", "O8 1.516 0.559 -2.452 -1.20 +1.93", "O9 -0.839 -2.136 -0.196 -1.40 +0.92", "O10 -1.318 -2.370 2.331 -1.36 +0.72", "O11 1.052 -0.076 0.098 -1.35 +1.33", "O12 -0.955 -0.004 -2.690 -1.26 +1.47", "In13 0.150 -3.205 3.720 +1.93 +0.68", "In14 -2.366 -1.028 3.682 +1.93 +0.89", "In15 -2.379 -3.533 0.891 +1.93 +0.79", "In16 -2.376 -1.070 -1.339 +1.94 +1.24", "In17 2.641 -1.091 -1.278 +1.94 +1.24"]}, "references": {"Al_In(0)": "One Al lies on a 6-fold site of In, with 6 O at 1.98 to 1.99 Å. The site of In that holds Al is of kind 1 of 2, which has 6 O at 2.18 Å in the perfect crystal.", "W_In(+3)": "One W lies on a 6-fold site of In, with 6 O at 1.88 to 2.11 Å. The site of In that holds W is of kind 2 of 2, which has 6 O at 2.13 to 2.23 Å in the perfect crystal."}, "primitive_cell_Å": ["5.0785 5.0785 5.0785", "5.0785 -5.0785 -5.0785", "-5.0785 5.0785 -5.0785"], "supercell_matrix": [[-1, 1, 0], [-1, -1, -2], [-1, -2, -1]], "nearest_image_Å": 14.4}, "run_times": ["r²SCAN relaxation in VASP, with core levels and a triplet's single point, 3 runs (160 atoms): 764 to 1,832 s each on 16 vCPUs (AMD EPYC).", "r²SCAN relaxation of the perfect cell in VASP, with core levels and Bader charges (160 atoms): 545 s on 16 vCPUs (AMD EPYC).", "r²SCAN single point in VASP, and its Bader charges in critic2, 4 runs (160 atoms): 366 to 1,185 s each on 16 vCPUs (AMD EPYC, Intel Xeon).", "r²SCAN single points without a core hole and with each, in VASP, from a semilocal warm-up, 4 runs (160 atoms): 1,042 to 2,194 s each on 16 vCPUs (AMD EPYC, Intel Xeon).", "HSE06 single point without a core hole, in VASP, from a semilocal warm-up, 4 runs (160 atoms): 1,614 to 2,597 s each on 16 vCPUs (AMD EPYC, Intel Xeon).", "HSE06 single point with a core hole, in VASP, from a semilocal warm-up, 6 runs (160 atoms): 1,640 to 3,463 s each on 16 vCPUs (AMD EPYC, Intel Xeon).", "PBEsol single points without a core hole and with each, in VASP, from a semilocal warm-up, 4 runs (160 atoms): 446 to 855 s each on 16 vCPUs (AMD EPYC).", "PBEsol single point without a core hole, in VASP, from a semilocal warm-up (160 atoms): 215 s on 16 vCPUs (AMD EPYC)."]}